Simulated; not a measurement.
{"series": "Guests making the same hops into vacancies of amorphous Pd₈₀Si₂₀, in which only the guest changes", "guest": "Zr", "host": "amorphous Pd₈₀Si₂₀", "what": "One Zr atom on a site of Pd, hopping into a vacancy of that site's element beside it. A real glass needn't diffuse by vacancies, which can close up, above all when it's warm.", "method": "Plane-wave PAW DFT in our DFT code, in neutral cells at the host's own lattice, with a Gaussian smearing of 0.1 eV and no vibrational terms. r²SCAN relaxed the atoms to about 0.025 eV/Å, and ran climbing-image elastic bands to 0.06, at the one k-point (¼, ¼, ¼) and without the program's default test that a top has only one unstable direction. Its energies are single points with a search for lower electronic states, on a shifted 2×2×2 mesh, with a smooth cutoff centred on 510 eV, and are extrapolated to no smearing. PBEsol and RPBE have the same structures, scaled to the host's volume in that functional, with no relaxation or search of their own, so a very low barrier can come out negative. They start from r²SCAN's state, or for a foreign guest from V to Ni afresh, with a moment on it.", "search": "The learned potential PET-MAD-S 1.6 tried 24 random vacancies, each with up to three of its nearest like atoms. 17 stayed open at both ends of a hop with a barrier, and each took its easiest such hop. r²SCAN ran 12 of them for the host's own atom, and these are among those that it confirmed. So they aren't a fair sample of all its sites, and probably favour that atom over a guest. A guest starts from that atom's band. The potential also relaxed three bowed paths for it, and r²SCAN ran the lowest that went another way, if that was about as low. Other neighbours' hops, and the vacancy's way back round the guest, weren't tried.", "definitions": "The substitution energy is that of exchanging a host atom for the guest, with both elements as reservoirs. It and the binding count from any lower state to which the host relaxed once its atom was put back (host_settled_by_eV). A vacancy's formation energy is against its own element too. The binding is positive where the guest makes the vacancy cheaper to form. The barrier is the path's top over its start. The activation over the host's own atom is the guest's barrier, less that atom's on the same hop and less the binding. An element's reference is its crystal, relaxed in each functional: hexagonal close-packed Zr; face-centred cubic Pd (μB an atom: 0.4 in r²SCAN, 0.2 in PBEsol, 0.4 in RPBE, though the real metal is no magnet). A rate is (kT/h) exp(−barrier/kT), with that prefactor assumed, for a guest that is already at the start. It ignores the hop back, and so is no rate of diffusion. Neighbours lie within 0.45 Å of the sum of the two covalent radii. Charges and volumes are Bader's, and are null where the program warned of unstable basins at or beside the guest, and for Be, whose charges proved erratic. Moments are Hirshfeld's, and in a host that is otherwise no magnet a small one on the cell alone may be an artefact. atoms_near lists those within 3.6 Å of the guest, by their x, y and z from it in Å. band is at the one k-point, and gives each image's distance of the guest from its start in Å, and its energy in eV. Of the other bands, an unfinished one was usually stopped as too high, so its top is no saddle, and one to no well ends under 0.05 eV below its top. band's_warnings are the program's own codes. estimated_change_at_a_relaxed_volume_eV comes from the pressures and the bulk modulus, and isn't included in any value.", "lab_check": "This missed its check. In 16 cases in Pd–Cu–Si and Fe–Ni–B glasses, changes between guests in the main method's mean activation over the host's own atom were set against those in measured activation energies of diffusion (as tabulated by Faupel et al., Rev. Mod. Phys., 2003). They were off by a mean of 0.92 eV, or 105% of their measured size, and 20 of the 45 over 0.3 eV had the right sign. No barrier, binding, substitution energy or vacancy's energy was checked by itself.", "known_errors": "Sites differ, and one guest's barriers in one host scatter by a median 60% of their mean. A missed path leaves a barrier too high. Twice as many bowed paths from another seed moved 48 barriers by a mean of 0.000 eV (0.0% of their mean size). Going from the one k-point to the mesh moved 1309 barriers of voids and vacancies by a mean of 0.05 eV (5% of their mean size), and a 3×3×3 mesh then moved 16 voids' barriers by a mean of 0.02 eV (1% of their mean size). VASP's r²SCAN, on the same structures, differed from 23 barriers by a mean of 0.005 eV (0.5% of their mean size). The test of a top's order left 13 voids' barriers unchanged, 12 of them in metallic glasses. Three more, in trial cells of nitrides, gave no comparison, as the repeat found a lower start. No larger cell was tried.", "the_host": {"cells": "3 periodic cells with no surface, chosen from four or five for a low energy and no strong Bragg peak, though so small a cell can be partly ordered or demixed. Learned potentials quenched them from the melt (NEP89, under 1 GPa, at about 2 and 8 K/ps). The learned PET-MAD-S 1.6 annealed each briefly and kept whichever of 490 or more local disturbances, swaps of unlike atoms among them, lowered it, and r²SCAN relaxed it to about zero stress. Such a glass can still settle further, and a deposited film can be more porous, less pure or crystalline.", "atoms_in_a_cell": {"Pd": 80, "Si": 20}, "in_r²SCAN_without_spin": {"density_g_cm3": 10.2, "one_cell's_rough_bulk_modulus_GPa": 170, "states_at_the_Fermi_level_per_eV_and_atom": 0.42, "mean_Bader_charges_e": {"Pd": -0.27, "Si": 1.08}}}, "over_the_hops": {"on_Pd_sites": {"substitution_energy_eV": {"count": 4, "mean": {"r²SCAN": -1.39, "PBEsol": -1.47, "RPBE": -1.35}, "r²SCAN's_range": [-1.94, -0.59], "r²SCAN's_standard_error": 0.33, "methods'_agreement_beyond_0.05_eV": {"on_each_member's_sign": {"agree": 4, "disagree": 0}, "on_each_pair's_order": {"agree": 5, "disagree": 0, "too_close_to_tell": 1}}}, "binding_to_the_vacancy_eV": {"count": 3, "mean": {"r²SCAN": 0.08, "PBEsol": 0.09, "RPBE": 0.03}, "r²SCAN's_range": [0.02, 0.17], "r²SCAN's_standard_error": 0.05, "methods'_agreement_beyond_0.05_eV": {"on_each_member's_sign": {"agree": 1, "disagree": 0, "too_close_to_tell": 2}, "on_each_pair's_order": {"agree": 2, "disagree": 0, "too_close_to_tell": 1}}}, "barrier_eV": {"count": 3, "mean": {"r²SCAN": 0.38, "PBEsol": 0.4, "RPBE": 0.37}, "r²SCAN's_range": [0.15, 0.54], "r²SCAN's_standard_error": 0.12, "methods'_agreement_beyond_0.05_eV": {"on_each_member's_sign": {"agree": 3, "disagree": 0}, "on_each_pair's_order": {"agree": 2, "disagree": 0, "too_close_to_tell": 1}}}, "activation_over_the_host's_own_atom_eV": {"count": 3, "mean": {"r²SCAN": -0.07, "PBEsol": 0.03, "RPBE": -0.02}, "r²SCAN's_range": [-0.35, 0.09], "r²SCAN's_standard_error": 0.14, "methods'_agreement_beyond_0.05_eV": {"on_each_member's_sign": {"agree": 2, "disagree": 0, "too_close_to_tell": 1}, "on_each_pair's_order": {"agree": 2, "disagree": 0, "too_close_to_tell": 1}}}}}, "hops": [{"hop": 1, "cell": 1, "between_sites_of": "Pd", "no_barrier": "From both sites the guest relaxed to within 1 Å of one place, so it makes no hop between them.", "no_binding": "The guest's places with and without the vacancy are 2.3 Å apart, so the difference between two sites would count as binding.", "doubts": ["At the start, the guest lies over 1 Å from its place in the hop of the host's own atom."], "substitution_energy_eV": {"r²SCAN": -1.93, "PBEsol": -2.06, "RPBE": -1.82}, "barrier_of_the_host's_own_atom_eV": {"r²SCAN": 0.18, "PBEsol": 0.19, "RPBE": 0.17}, "vacancy's_formation_energy_with_no_guest_eV": {"PBEsol": 1.27, "RPBE": 0.98}, "in_r²SCAN": {"with_no_vacancy": {"distance_from_the_site_Å": 0.1, "neighbours": {"Pd": {"count": 12, "shortest_Å": 2.69, "mean_Å": 2.93}, "Si": {"count": 1, "shortest_Å": 2.96, "mean_Å": 2.96}}, "charge_e": 1.83, "volume_Å³": 12.9, "moment_μB": 0.0}, "at_the_start": {"neighbours": {"Pd": {"count": 12, "shortest_Å": 2.66, "mean_Å": 2.95}, "Si": {"count": 2, "shortest_Å": 2.96, "mean_Å": 3.05}}, "charge_e": 1.85, "volume_Å³": 13.1, "moment_μB": 0.0, "atoms_near": "Pd 0.49 2.46 0.89; Pd -0.30 -2.00 1.74; Pd -2.63 -0.85 -0.09; Pd 1.16 -2.44 -0.65; Pd 1.23 -0.27 -2.50; Pd -1.68 0.68 -2.14; Pd -1.79 0.30 2.32; Si -0.25 2.48 -1.59; Pd 2.34 -1.14 1.48; Pd -2.23 2.04 0.21; Pd 0.87 0.58 2.85; Si -1.31 -2.82 -0.46; Pd 2.12 2.15 -1.42; Pd -0.91 -2.17 -2.60"}}}, {"hop": 2, "cell": 1, "between_sites_of": "Pd", "doubts": ["Some of these results are doubtful; see the notes after them."], "barrier_eV": {"r²SCAN": 0.54, "PBEsol": 0.56, "RPBE": 0.55}, "end_over_start_eV": {"r²SCAN": 0.46, "PBEsol": 0.54, "RPBE": 0.44}, "substitution_energy_eV": {"r²SCAN": -1.94, "PBEsol": -2.02, "RPBE": -1.85}, "binding_to_the_vacancy_eV": {"r²SCAN": 0.17, "PBEsol": 0.18, "RPBE": 0.1}, "activation_over_the_host's_own_atom_eV": {"r²SCAN": 0.05, "PBEsol": 0.27, "RPBE": 0.13}, "barrier_of_the_host's_own_atom_eV": {"r²SCAN": 0.32, "PBEsol": 0.11, "RPBE": 0.32}, "vacancy's_formation_energy_with_no_guest_eV": {"r²SCAN": 1.43, "PBEsol": 1.51, "RPBE": 1.29}, "log10_of_the_hop's_rate_per_s": {"100 °C": {"r²SCAN": 5.5, "PBEsol": 5.4, "RPBE": 5.5, "spread": 0.1}, "400 °C": {"r²SCAN": 9.1, "PBEsol": 9.0, "RPBE": 9.0, "spread": 0.1}}, "in_r²SCAN": {"with_no_vacancy": {"distance_from_the_site_Å": 0.1, "neighbours": {"Pd": {"count": 12, "shortest_Å": 2.64, "mean_Å": 2.88}, "Si": {"count": 2, "shortest_Å": 2.92, "mean_Å": 2.98}}, "charge_e": 1.82, "volume_Å³": 12.4, "moment_μB": 0.0}, "at_the_start": {"neighbours": {"Pd": {"count": 11, "shortest_Å": 2.63, "mean_Å": 2.92}, "Si": {"count": 2, "shortest_Å": 2.98, "mean_Å": 3.04}}, "charge_e": 1.84, "volume_Å³": 13.6, "moment_μB": 0.0, "atoms_near": "Pd -0.07 -1.90 1.82; Pd -1.39 2.22 -0.79; Pd 1.76 -0.26 -2.13; Pd 2.67 0.81 0.32; Pd 1.02 0.45 2.58; Pd -1.97 -2.13 -0.06; Pd 2.33 -1.80 0.26; Si -0.24 1.14 -2.74; Pd -2.33 -0.11 -1.98; Si 0.43 -3.05 -0.39; Pd 1.05 2.78 1.06; Pd -0.38 -1.98 -2.43; Pd 1.46 2.36 -1.55; Si -0.50 2.25 2.71"}, "at_the_top": {"neighbours": {"Pd": {"count": 10, "shortest_Å": 2.56, "mean_Å": 3.05}, "Si": {"count": 2, "shortest_Å": 2.99, "mean_Å": 3.0}}, "charge_e": 1.82, "volume_Å³": 14.5, "moment_μB": 0.0, "atoms_near": "Pd 0.99 -2.10 1.08; Pd -0.33 2.09 -1.66; Pd -0.96 -2.45 -0.80; Pd -0.98 -0.45 2.56; Pd 2.26 0.23 1.71; Pd -1.31 -0.29 -2.67; Si -2.54 1.16 -1.07; Si 0.77 2.08 2.05; Pd 2.18 2.60 0.30; Pd -1.47 2.46 1.89; Pd -3.24 -1.05 -0.85; Si 0.91 0.70 -3.36; Pd -3.28 0.71 1.23"}, "moving_most_across_the_top": "the guest", "at_the_end": {"neighbours": {"Pd": {"count": 9, "shortest_Å": 2.57, "mean_Å": 2.92}, "Si": {"count": 2, "shortest_Å": 2.87, "mean_Å": 3.0}}, "charge_e": 1.82, "volume_Å³": 14.3, "moment_μB": 0.0}, "jump_Å": 1.82, "neighbours_left_behind": 8, "other_atoms_that_moved_over_1_Å": [], "band": [[0.0, 0.0], [0.1, 0.01], [0.1, 0.05], [0.3, 0.17], [0.6, 0.35], [0.9, 0.55], [1.2, 0.61], [1.4, 0.63], [1.6, 0.61], [1.8, 0.58]], "moved_with_spin": false, "rise_in_the_cell's_pressure_from_start_to_top_GPa": -0.01, "estimated_change_at_a_relaxed_volume_eV": {"barrier": 0.0}}, "notes_on_the_results": {"doubts": ["The end lies under 0.05 eV below the top, on the band or in the single points, so the guest may fall straight back."]}}, {"hop": 3, "cell": 2, "between_sites_of": "Pd", "barrier_eV": {"r²SCAN": 0.43, "PBEsol": 0.52, "RPBE": 0.42}, "end_over_start_eV": {"r²SCAN": -1.52, "PBEsol": -1.5, "RPBE": -1.42}, "substitution_energy_eV": {"r²SCAN": -1.11, "PBEsol": -1.15, "RPBE": -1.11}, "binding_to_the_vacancy_eV": {"r²SCAN": 0.02, "PBEsol": 0.01, "RPBE": -0.02}, "activation_over_the_host's_own_atom_eV": {"r²SCAN": 0.09, "PBEsol": 0.14, "RPBE": 0.13}, "barrier_of_the_host's_own_atom_eV": {"r²SCAN": 0.32, "PBEsol": 0.37, "RPBE": 0.31}, "vacancy's_formation_energy_with_no_guest_eV": {"r²SCAN": 1.72, "PBEsol": 1.92, "RPBE": 1.55}, "log10_of_the_hop's_rate_per_s": {"100 °C": {"r²SCAN": 7.0, "PBEsol": 5.9, "RPBE": 7.3, "spread": 1.4}, "400 °C": {"r²SCAN": 9.9, "PBEsol": 9.3, "RPBE": 10.0, "spread": 0.7}}, "in_r²SCAN": {"with_no_vacancy": {"distance_from_the_site_Å": 0.2, "neighbours": {"Pd": {"count": 10, "shortest_Å": 2.59, "mean_Å": 2.78}, "Si": {"count": 3, "shortest_Å": 2.82, "mean_Å": 2.9}}, "charge_e": 1.81, "volume_Å³": 11.9, "moment_μB": 0.0}, "at_the_start": {"neighbours": {"Pd": {"count": 9, "shortest_Å": 2.58, "mean_Å": 2.78}, "Si": {"count": 3, "shortest_Å": 2.8, "mean_Å": 2.92}}, "charge_e": 1.81, "volume_Å³": 12.6, "moment_μB": 0.0, "atoms_near": "Pd 0.40 0.66 -2.46; Pd -2.04 -0.42 -1.62; Pd -0.16 -1.15 2.43; Pd 2.05 -1.26 -1.24; Pd 0.57 2.49 1.13; Si 1.80 -1.90 0.99; Pd -1.86 2.14 -0.03; Pd -2.56 -0.69 1.06; Pd 2.48 1.39 -0.73; Si -1.52 1.18 2.25; Pd 2.22 0.33 1.98; Si 0.35 2.70 -1.25; Si -1.65 -2.85 1.23"}, "at_the_top": {"neighbours": {"Pd": {"count": 8, "shortest_Å": 2.51, "mean_Å": 2.86}, "Si": {"count": 3, "shortest_Å": 2.75, "mean_Å": 3.02}}, "charge_e": 1.79, "volume_Å³": 13.7, "moment_μB": 0.0, "atoms_near": "Pd -2.03 0.37 -1.44; Pd 2.42 -0.35 -0.87; Pd 0.59 1.52 -2.02; Pd -2.32 0.11 1.42; Si 2.18 -0.85 1.44; Pd 0.14 -0.24 2.74; Pd -0.04 -0.98 -2.85; Si -1.43 -2.12 1.60; Pd -1.46 2.73 0.14; Si -1.06 1.95 2.43; Pd 2.74 2.26 -0.32"}, "moving_most_across_the_top": "the guest", "at_the_end": {"neighbours": {"Pd": {"count": 13, "shortest_Å": 2.66, "mean_Å": 2.98}, "Si": {"count": 1, "shortest_Å": 2.87, "mean_Å": 2.87}}, "charge_e": 1.82, "volume_Å³": 13.2, "moment_μB": 0.0}, "jump_Å": 2.67, "neighbours_left_behind": 7, "other_atoms_that_moved_over_1_Å": ["Pd 2.6", "Si 1.5", "Pd 1.2", "Pd 1.1"], "band": [[0.0, 0.0], [1.0, 0.52], [2.2, -0.51], [2.6, -0.94], [2.5, -1.18], [2.6, -1.34], [2.7, -1.53], [2.7, -1.63]], "moved_with_spin": false, "rise_in_the_cell's_pressure_from_start_to_top_GPa": 0.14, "estimated_change_at_a_relaxed_volume_eV": {"barrier": -0.01}}, "notes_on_the_results": {"doubts": ["At the end, a host atom lies over 1 Å from its place in the hop of the host's own atom."]}}, {"hop": 4, "cell": 3, "between_sites_of": "Pd", "barrier_eV": {"r²SCAN": 0.15, "PBEsol": 0.14, "RPBE": 0.15}, "end_over_start_eV": {"r²SCAN": -0.97, "PBEsol": -1.01, "RPBE": -0.81}, "substitution_energy_eV": {"r²SCAN": -0.59, "PBEsol": -0.67, "RPBE": -0.61}, "binding_to_the_vacancy_eV": {"r²SCAN": 0.05, "PBEsol": 0.08, "RPBE": 0.02}, "activation_over_the_host's_own_atom_eV": {"r²SCAN": -0.35, "PBEsol": -0.31, "RPBE": -0.31}, "barrier_of_the_host's_own_atom_eV": {"r²SCAN": 0.45, "PBEsol": 0.36, "RPBE": 0.44}, "vacancy's_formation_energy_with_no_guest_eV": {"r²SCAN": 1.2, "PBEsol": 1.44, "RPBE": 1.07}, "log10_of_the_hop's_rate_per_s": {"100 °C": {"r²SCAN": 10.8, "PBEsol": 11.1, "RPBE": 10.8, "spread": 0.3}, "400 °C": {"r²SCAN": 12.0, "PBEsol": 12.1, "RPBE": 12.0, "spread": 0.1}}, "in_r²SCAN": {"with_no_vacancy": {"distance_from_the_site_Å": 0.2, "neighbours": {"Pd": {"count": 10, "shortest_Å": 2.69, "mean_Å": 2.86}, "Si": {"count": 3, "shortest_Å": 2.82, "mean_Å": 2.85}}, "charge_e": 1.75, "volume_Å³": 12.4, "moment_μB": 0.0}, "at_the_start": {"neighbours": {"Pd": {"count": 9, "shortest_Å": 2.7, "mean_Å": 2.87}, "Si": {"count": 3, "shortest_Å": 2.83, "mean_Å": 2.86}}, "charge_e": 1.78, "volume_Å³": 13.6, "moment_μB": 0.0, "atoms_near": "Pd 2.38 0.77 -1.02; Pd 0.29 2.68 -0.50; Pd -0.06 -0.89 2.60; Pd 0.53 -0.78 -2.63; Pd -2.13 -0.79 -1.65; Si -2.22 -0.04 1.75; Si -0.66 1.32 -2.47; Si 2.03 -1.27 1.59; Pd 2.01 1.29 1.62; Pd -0.77 2.06 1.96; Pd -2.33 1.81 -0.46; Pd 2.39 -2.04 -0.76"}, "at_the_top": {"neighbours": {"Pd": {"count": 11, "shortest_Å": 2.66, "mean_Å": 3.07}, "Si": {"count": 3, "shortest_Å": 2.81, "mean_Å": 2.85}}, "charge_e": 1.78, "volume_Å³": 14.0, "moment_μB": 0.0, "atoms_near": "Pd 0.06 -0.15 2.66; Pd -2.14 -0.28 -1.62; Pd 0.57 -0.17 -2.67; Si -2.10 0.68 1.74; Si 2.21 -0.56 1.66; Pd 2.37 1.35 -0.97; Si -0.46 1.96 -2.12; Pd 2.49 -1.41 -0.72; Pd -2.01 -1.77 1.64; Pd -2.18 2.27 -0.30; Pd 2.05 1.90 1.69; Pd 0.38 3.32 -0.36; Pd 0.79 -2.67 1.97; Pd -0.68 2.76 2.12"}, "moving_most_across_the_top": "the guest", "at_the_end": {"neighbours": {"Pd": {"count": 10, "shortest_Å": 2.71, "mean_Å": 2.9}, "Si": {"count": 3, "shortest_Å": 2.96, "mean_Å": 2.98}}, "charge_e": 1.85, "volume_Å³": 13.0, "moment_μB": 0.0}, "jump_Å": 2.4, "neighbours_left_behind": 7, "other_atoms_that_moved_over_1_Å": [], "band": [[0.0, 0.0], [0.6, 0.16], [1.2, -0.07], [1.7, -0.47], [2.0, -0.69], [2.2, -0.86], [2.4, -0.93]], "moved_with_spin": false, "rise_in_the_cell's_pressure_from_start_to_top_GPa": -0.23, "estimated_change_at_a_relaxed_volume_eV": {"barrier": 0.0}}}], "run_times": ["r²SCAN relaxations and elastic bands in our DFT code, for a hop into a vacancy, 4 runs (99 atoms): 26 to 36 s each on one H200.", "searches for lower electronic states, and single points in r²SCAN, PBEsol and RPBE, in our DFT code, 4 runs (99 atoms): 2,471 to 2,570 s each on 16 vCPUs (AMD EPYC, Intel Xeon).", "a search for paths on the learned potential PET-MAD-S 1.6, 4 runs (99 atoms): 66 to 744 s each on 4 vCPUs (AMD EPYC, Intel Xeon).", "r²SCAN relaxations and elastic bands in our DFT code, for a hop into a vacancy, 4 runs (99 atoms): 17 to 44 s each on one H100.", "searches for lower electronic states, and single points in r²SCAN, PBEsol and RPBE, in our DFT code, 9 runs (99 to 100 atoms): 32 to 126 s each on one H100.", "r²SCAN relaxations in our DFT code, of a guest on the host's site, 4 runs (100 atoms): 157 to 219 s each on 8 vCPUs (AMD EPYC 9755).", "r²SCAN relaxation of an element's crystal in our DFT code, 2 runs (1 to 2 atoms): 9 to 12 s each on 8 vCPUs (AMD EPYC).", "PBEsol relaxation of an element's crystal in our DFT code, 2 runs (1 to 2 atoms): 8 to 9 s each on 8 vCPUs (AMD EPYC).", "RPBE relaxation of an element's crystal in our DFT code, 2 runs (1 to 2 atoms): 8 to 9 s each on 8 vCPUs (AMD EPYC).", "searches for lower electronic states, and single points in r²SCAN, PBEsol and RPBE, in our DFT code, 2 runs (100 atoms): 31 to 34 s each on one H200."]}